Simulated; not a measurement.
{"formula": "NiSe2O5", "space_group": "Pbcn", "property": "Bader charges", "method": {"name": "r²SCAN+U (U = 2.4 eV on Ni), with Bader's analysis of the density", "program": "our DFT code", "known_error": "In our tests on over 100 crystals, our DFT code's and VASP's mean charges of an element differed by 0.01 e in the median, and by about 0.3 e at most, in perchlorates, where our DFT code's match a calculation with all the electrons."}, "notes": ["Sites are numbered by element in the order of the structure's list, and are given only where an element's atoms differ by 0.05 e or more.", "A Bader charge is not an oxidation state: in a salt it's usually smaller, and in an alloy it also counts how the atoms share the space.", "Our own script averages the atoms' charges, and gives any maximum of the density on a bond between two like atoms of a non-metal or metalloid to those atoms.", "The remaining notes are on the crystal's structure and ground state.", "In our tests on oxides of divalent Mn or Ni, the gap in r²SCAN with a U was mostly too narrow, by up to 1.8 eV.", "r²SCAN+U can choose the wrong magnetic order, or give one to a crystal that really has none."], "values": {"mean_charges_e": {"Ni": 1.42, "Se": 2.1, "O": -1.13}, "charges_of_unlike_sites_e": {"O1": -1.07, "O2": -1.15, "O3": -1.13}, "mean_basin_volumes_Å3": {"Ni": 9.2, "Se": 13.7, "O": 13.7}}, "structure": {"cell": {"a": 6.803, "b": 10.342, "c": 5.979}, "sites": [["Ni", "4c", 0, 0.0632, 0.25], ["Se", "8d", 0.1327, 0.3454, 0.0263], ["O", "4c", 0, 0.4302, 0.25], ["O", "8d", 0.1555, 0.069, 0.5478], ["O", "8d", 0.1929, 0.2063, 0.1514]], "relaxed_in": "r²SCAN+U (U = 2.4 eV on Ni)", "starting_structure": "a calculated one from the Open Quantum Materials Database"}, "ground_state": {"method": "r²SCAN+U", "program": "our DFT code", "energy_above_hull_meV_per_atom": 0, "magnetic_order": "antiferromagnetic"}, "run_times": {"this_property": ["Our DFT code, r²SCAN+U single point with Bader charges (32 atoms, 90 k-points, spin-polarised): 2.1 min on 16 vCPUs (Intel Xeon)."]}}